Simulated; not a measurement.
{"formula": "YAg2Zn2", "space_group": "I4/mmm", "property": "Bader charges", "method": {"name": "r²SCAN, with Bader's analysis of the density", "program": "our DFT code", "known_error": "In our tests on over 100 crystals, our DFT code's and VASP's mean charges of an element differed by 0.01 e in the median, and by about 0.3 e at most, in perchlorates, where our DFT code's match a calculation with all the electrons."}, "notes": ["A Bader charge is not an oxidation state: in a salt it's usually smaller, and in an alloy it also counts how the atoms share the space.", "Our own script averages the atoms' charges, and gives any maximum of the density on a bond between two like atoms of a non-metal or metalloid to those atoms.", "Electrons between the atoms, as in an electride, count as an atom's unless the density has a maximum there."], "structure": {"cell": {"a": 4.106, "c": 11.382}, "sites": [["Y", "2a", 0, 0, 0], ["Ag", "4d", 0, 0.5, 0.25], ["Zn", "4e", 0, 0, 0.3937]], "relaxed_in": "r²SCAN", "starting_structure": "a calculated one from the Alexandria database"}, "values": {"mean_charges_e": {"Y": 1.71, "Ag": -0.49, "Zn": -0.36}, "mean_basin_volumes_Å3": {"Y": 17.3, "Ag": 21.1, "Zn": 18.2}}, "ground_state": {"method": "r²SCAN", "program": "our DFT code", "energy_above_hull_meV_per_atom": 72, "magnetic_order": "none"}, "run_times": {"this_property": ["Our DFT code, r²SCAN single point with Bader charges (5 atoms, 864 k-points): 17 s on 4 vCPUs (Intel Xeon)."]}}